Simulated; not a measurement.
{"material": "amorphous Sn₁₅Ge₁₄Te₇₁", "nominal_atomic_percent": {"Ge": 14.0, "Sn": 15.0, "Te": 71.0}, "how_its_cells_were_made": "A learned potential (a NEP) cooled 6 melts of about 100 atoms (starting temperature 1200 K) at 0.7 K/ps, under 0.3 GPa, and another, PET-MAD, annealed them. VASP, in r²SCAN+rVV10 without spin, then relaxed each glass's atoms and volume at 0 K. The melts were cooled under a load, which was chosen to bring six trial glasses near their measured densities. So fast a quench leaves more disorder than a real glass has, and the composition may really crystallise or unmix.", "cell": "Number 4 of 6. One cell's values scatter about the glass's.", "atoms_in_the_cell": {"Ge": 14, "Sn": 15, "Te": 71}, "structure": {"method": "A learned potential's quench, last relaxed in r²SCAN+rVV10 by our DFT code.", "cubic_cell_side_angstrom": 15.135, "positions_angstrom": {"Ge": [[8.65, 5.41, 8.7], [2.69, 9.9, 7.28], [13.79, 7.6, 14.23], [1.63, 5.51, 0.21], [2.1, 6.58, 5.97], [3.91, 1.84, 10.72], [1.14, 3.76, 8.16], [4.74, 4.26, 7.64], [1.55, 12.15, 9.65], [12.82, 12.38, 9.63], [7.29, 0.08, 13.11], [10.35, 2.56, 2.98], [6.5, 12.38, 0.27], [5.57, 7.55, 14.57]], "Sn": [[5.36, 15.09, 2.85], [8.64, 7.86, 11.62], [13.97, 11.63, 6.18], [2.08, 13.46, 1.02], [11.39, 0.55, 1.32], [10.32, 6.61, 0.77], [13.94, 0.86, 13.4], [9.87, 9.78, 6.98], [6.94, 6.52, 5.59], [4.26, 2.73, 14.38], [14.36, 11.42, 14.51], [13.38, 3.83, 0.88], [11.88, 4.04, 7.97], [7.08, 3.64, 11.56], [1.67, 9.07, 2.28]], "Te": [[6.35, 0.82, 10.64], [15.09, 11.51, 2.13], [13.26, 3.24, 5.43], [10.02, 1.62, 10.7], [0.02, 5.91, 2.26], [7.93, 6.24, 13.81], [4.09, 5.16, 0.98], [12.53, 13.47, 14.11], [0.83, 3.27, 14.28], [8.45, 0.04, 1.46], [1.14, 9.51, 9.96], [10.86, 12.76, 11.31], [6.34, 12.74, 6.44], [7.79, 2.79, 3.52], [6.03, 12.21, 2.81], [11.36, 2.15, 14.06], [11.6, 4.81, 3.47], [8.5, 10.51, 12.55], [3.35, 1.97, 8.16], [12.3, 13.71, 7.46], [3.77, 9.06, 10.95], [10.39, 4.68, 10.65], [3.06, 6.26, 8.4], [1.73, 11.77, 13.32], [5.05, 14.23, 14.27], [14.77, 1.48, 7.42], [9.06, 12.81, 0.1], [13.0, 9.61, 12.8], [3.04, 13.61, 3.92], [3.83, 13.1, 10.5], [9.77, 1.64, 7.95], [14.86, 13.55, 10.83], [1.38, 1.98, 2.04], [1.66, 12.45, 7.06], [10.04, 5.94, 6.53], [6.85, 7.09, 9.57], [3.59, 9.95, 4.47], [1.51, 4.06, 5.28], [13.05, 7.28, 6.0], [4.27, 3.88, 5.01], [7.42, 9.35, 5.48], [13.38, 2.08, 9.84], [5.91, 10.4, 13.68], [13.15, 8.07, 1.62], [9.15, 12.74, 7.04], [13.98, 6.05, 8.57], [11.55, 10.15, 4.39], [8.62, 11.86, 9.82], [1.2, 7.48, 13.7], [4.11, 4.24, 11.75], [11.38, 1.04, 4.96], [11.14, 7.55, 10.48], [2.4, 0.24, 12.04], [4.09, 7.17, 4.34], [9.23, 9.27, 2.85], [3.3, 10.74, 0.28], [7.33, 3.26, 7.89], [11.72, 12.79, 3.3], [7.23, 5.67, 2.75], [14.6, 0.19, 1.06], [14.82, 4.18, 10.84], [13.33, 10.05, 8.6], [6.39, 8.39, 1.83], [9.3, 14.03, 4.14], [10.71, 9.51, 0.38], [4.97, 10.74, 9.03], [12.34, 5.52, 13.78], [6.69, 0.27, 5.51], [1.23, 0.55, 4.53], [7.29, 2.55, 14.32], [0.38, 8.56, 5.46]]}}, "density": {"method": "The volume that VASP's r²SCAN+rVV10 gave after the learned potential's quench.", "known_error": "It was about 4% under the measured density in 32 chalcogenide glasses and films.", "g_per_cm3": 5.68}, "thermal_conductivity": {"method": "Calculated by the harmonic theory of Allen and Feldman, in r²SCAN+rVV10 without spin, by our plane-wave PAW DFT code. That relaxed the cell's atoms again at its volume, to 0.003 eV/Å, and found its force constants by perturbation theory, at 300 eV and Γ. They were interpolated to 4×4×4 wavevectors. The long-ranged forces of the Born charges are left out in this cell, where the filled and empty levels at that k-point, which may be a defect's, lie within 0.5 eV, and the levels there are smeared by 0.05 eV. A mode's diffusivity sums its couplings to the others by the heat flux, and we gave that sum's delta function a Gaussian's standard deviation of 0.27 meV, which is four spacings of the lower half of the modes. The modes have Bose–Einstein statistics, and the structure is frozen at every temperature. Anharmonicity, the long free paths of sound waves, any electrons' heat and a film's interfaces are left out.", "known_error": "It usually reads low, and it failed its check on changes. For about 35 chalcogenide glasses and films at room temperature, it gave a median of about 0.75 of the measured value, and 0.6 to 1.15 for eight in ten. Most bulk selenides read about 0.7, as did Ge₂Sb₂Te₅, the best-measured film, while one laboratory's films and two Te-rich glasses mostly read high. It followed the changes among bulk Ge–Ga–Se glasses, but among like tellurides it did worse than assuming none. Other temperatures are unchecked, and many such glasses soften or crystallise below 600 K.", "cautions": ["Some of these results are doubtful; see the notes after them."], "at_300_k_w_per_m_k": 0.136, "along_x_y_and_z_at_300_k_w_per_m_k": [0.148, 0.134, 0.126], "by_temperature_w_per_m_k": {"100 K": 0.129, "150 K": 0.133, "200 K": 0.135, "250 K": 0.136, "300 K": 0.136, "400 K": 0.136, "500 K": 0.137, "600 K": 0.137}, "notes_on_the_results": {"cautions": ["In this cell, some interpolated modes away from Γ are imaginary, and are left out."]}}, "run_times": ["r²SCAN+rVV10 relaxation, perturbation theory and Allen–Feldman sums in our DFT code (100 atoms): 3,033 s on 16 vCPUs (AMD EPYC)."]}